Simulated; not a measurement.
{"formula": "C7H9Cl4Hg2NO", "space_group": "P-1", "property": "band gap under pressure", "method": {"name": "r²SCAN+rVV10, from cells of slightly less and more volume with the shape and atoms relaxed, at 0 K", "program": "dft", "known_error": "In our tests of r²SCAN on nine mostly stiff crystals without moments, the gap's dE/d ln V was on average 1.0 eV from the measured one and its dE/dP 7 meV per GPa, though a soft crystal's error per GPa can be many times that."}, "notes": ["Its molecules, chains or layers are only weakly bound to one another, so the modulus, and any slope per GPa, is rough.", "The slopes leave out spin–orbit coupling, which can change them.", "The remaining notes are on the crystal's structure and ground state.", "The gap in r²SCAN+rVV10 is typically 20 to 30% too narrow, by our tests."], "caution": "Some of these results are doubtful; see the notes after them.", "values": {"gap_slope_with_pressure_meV_per_GPa": -13.0, "gap_slope_with_log_volume_eV": 0.21, "least_direct_gap_slope_with_log_volume_eV": -0.17, "hydrostatic_bulk_modulus_GPa": 15.8}, "structure": {"cell": {"a": 7.367, "b": 9.484, "c": 9.542, "alpha": 77.06, "beta": 78.83, "gamma": 87.79}, "sites": [["N", "2i", 0.2197, 0.1885, 0.0246], ["H", "2i", 0.0562, -0.0098, 0.3533], ["H", "2i", 0.0622, 0.1815, 0.2965], ["H", "2i", 0.1721, 0.8368, 0.1847], ["H", "2i", 0.2529, 0.8167, 0.9243], ["H", "2i", 0.2873, 0.2806, 0.8039], ["H", "2i", 0.3044, 0.0455, 0.7283], ["H", "2i", 0.279, 0.0979, 0.4628], ["H", "2i", 0.3885, 0.9812, 0.35], ["H", "2i", 0.5165, 0.7516, 0.6744], ["Hg", "2i", 0.2312, 0.5158, 0.5508], ["Hg", "2i", 0.2564, 0.3931, 0.0773], ["C", "2i", 0.1411, 0.0826, 0.2877], ["C", "2i", 0.1855, 0.0679, 0.1322], ["C", "2i", 0.1982, 0.9327, 0.0971], ["C", "2i", 0.2423, 0.9218, 0.9521], ["C", "2i", 0.2617, 0.1793, 0.8836], ["C", "2i", 0.2723, 0.0479, 0.8433], ["C", "2i", 0.3167, 0.0844, 0.3501], ["O", "2i", 0.4331, 0.2001, 0.2617], ["Cl", "2i", 0.0487, 0.307, 0.5583], ["Cl", "2i", 0.1394, 0.5649, 0.8192], ["Cl", "2i", 0.3667, 0.5805, 0.1622], ["Cl", "2i", 0.465, 0.7026, 0.4661]], "relaxed_in": "r²SCAN+rVV10", "starting_structure": "a measured one from the Crystallography Open Database"}, "ground_state": {"method": "r²SCAN+rVV10", "program": "dft", "energy_above_hull_meV_per_atom": 179, "band_gap_eV": 3.28, "band_gap_with_spin_orbit_eV": 3.26, "magnetic_order": "none"}, "notes_on_the_results": {"notes": ["With 2% less and more volume (steps of 0.02 in ln V), and the shape and atoms relaxed, the pressure changes by +0.34 and −0.29 GPa, which is a bulk modulus of 15.8 GPa. Each 1% of volume changes a by 0.50%, b by 0.02% and c by 0.41%, and the angles too.", "The r²SCAN+rVV10 gap changes by −4 meV when squeezed and by +5 meV when stretched, so dE/d ln V is 0.21 eV and dE/dP is −13.0 meV per GPa.", "The least direct gap changes by +5 meV when squeezed and by −2 meV when stretched, so its dE/d ln V is −0.17 eV and its dE/dP is 10.6 meV per GPa. The two sides differ, so that slope is rough.", "A slope of under 1 eV in the volume is within the method's error, so even its sign is unsure."]}, "run_times": {"this_property": ["r²SCAN+rVV10 relaxation in a fixed cell, 11 runs (48 atoms, 72 k-points): from 30 s (1 step) to 2.5 min (11 steps) on 16 vCPUs, summing to 18 min.", "r²SCAN+rVV10 single point with band energies, 3 runs (48 atoms, 18 k-points, bands at 67 k-points): 26 to 33 s each on 16 vCPUs (AMD EPYC), summing to 91 s.", "Together these used 5.2 vCPU-hours."]}}